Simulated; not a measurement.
{"material": "amorphous Ga₀.₈Zr₀.₂O₀.₉₇N₀.₄₂ on 4H-SiC", "family": "amorphous insulators on GaN and silicon carbide", "design": {"channel": "4H-SiC", "host": "Ga", "guest": "Zr", "share": 0.2, "nitrogen": 0.3}, "what": "one periodic stack of amorphous Ga₀.₈Zr₀.₂O₀.₉₇N₀.₄₂ and 4H-SiC(0001), with two interfaces", "formula": "Ga40Zr10C120H24N24O56Si120", "method": "Quenched from the melt with the learned potential PET-MAD, and partly relaxed in r²SCAN with the channel's inner planes held. The barriers use this stack's line-up, HSE06 edges for the channel, and dielectric-dependent PBE0 edges for the vibrating glass. The channel is two mirrored halves, whose backs are capped with hydrogen and face each other across a gap.", "check_against_measurements": {"summary": "Barriers for holes were compared with 18 photoemission values from three groups, mostly of simple oxides on GaN. A change of insulator within one group's values was 0.63 eV off, against 1.03 eV for predicting no change, but among the metal oxides alone it was hardly better than predicting no change. Barriers for electrons failed the same check (1.6 eV off, no better than no change), and oxynitrides, the interface's own dipole and the other properties are unchecked.", "properties": {"barrier for holes": {"bar": "missed, with an error in a change of 0.63 eV, where 0.5 was allowed and predicting no change gives 1.03", "least_change_taken_as_resolved": "0.65 eV"}}, "failed": {"barrier for electrons": "an error in a change of 1.63 eV, against a bar of 0.50 and 1.60 for predicting no change"}}, "known_limit": "Against 12 measured cases on GaN and SiC, ten of this method's conduction edges were within about 0.8 eV, as often high as low. MgO's was about 3 eV too low, and that of an oxide of Al and Ti 1.5 eV too high. So a change in the barrier for electrons between insulators was no better than predicting none.", "caveats": ["By our own rule, a cell is partly crystallised if its cations' strongest Bragg peak is over half a perfect crystal's. Glassy ones have 0.15 to 0.4 of it, and some lie between.", "The hybrid's gaps of these glasses can miss those of real films by about 2 eV either way. Silica's is 9.9 eV against a measured 8.9 (Afanas'ev and Stesmans, 2000), and MgO's barriers on GaN are 2.3 eV for holes and 0.1 for electrons, against a measured 1.2 and 2.8 (Supardan and colleagues, 2019)."], "quench_ps": 14.1, "partly_crystallised": false, "strongest_bragg_peak_of_the_cations": 0.354, "barriers_ev": {"electrons": -0.753, "holes": 1.322}, "r2scan_gap_at_one_k_point_ev": 2.01, "largest_force_left_ev_angstrom": 0.061, "structure_from_learned_potential": {"lattice_angstrom": [[9.228, 5.328, 0.0], [-9.228, 5.328, 0.0], [0.0, 0.0, 45.771]], "sites_fractional": [["Si", 0.002, 0.5011, 0.5975], ["Si", 0.1704, 0.8376, 0.5982], ["Si", 0.0003, 0.0004, 0.6015], ["Si", 0.1668, 0.3339, 0.5984], ["Si", 0.3378, 0.671, 0.5977], ["Si", 0.3356, 0.1705, 0.6002], ["Si", 0.5023, 0.5036, 0.5978], ["Si", 0.6683, 0.8347, 0.5991], ["Si", 0.499, 0.0002, 0.6011], ["Si", 0.6663, 0.3354, 0.5974], ["Si", 0.8348, 0.6676, 0.5984], ["Si", 0.8345, 0.1695, 0.5985], ["C", 0.1695, 0.6692, 0.5847], ["C", 0.3359, 0.0035, 0.5851], ["C", 0.1664, 0.1665, 0.586], ["C", 0.3338, 0.5017, 0.5849], ["C", 0.5032, 0.8368, 0.5854], ["C", 0.5008, 0.3362, 0.5846], ["C", 0.6696, 0.6698, 0.5847], ["C", 0.8348, 0.0013, 0.5859], ["C", 0.6658, 0.1671, 0.5857], ["C", 0.8345, 0.5014, 0.5848], ["C", 0.0008, 0.8352, 0.5858], ["C", 0.0012, 0.3343, 0.5843], ["Si", 0.1674, 0.6673, 0.5435], ["Si", 0.334, 0.0009, 0.5442], ["Si", 0.1662, 0.1659, 0.5444], ["Si", 0.3332, 0.5001, 0.5436], ["Si", 0.5006, 0.8344, 0.544], ["Si", 0.4997, 0.3334, 0.5436], ["Si", 0.6674, 0.6675, 0.5436], ["Si", 0.8339, 0.0, 0.5443], ["Si", 0.6658, 0.1661, 0.5441], ["Si", 0.8333, 0.5002, 0.5435], ["Si", 0.0001, 0.8342, 0.5441], ["Si", 0.0001, 0.3331, 0.5435], ["C", 0.1667, 0.5, 0.5301], ["C", 0.3333, 0.8333, 0.5301], ["C", 0.1667, 1.0, 0.5301], ["C", 0.3333, 0.3333, 0.5301], ["C", 0.5, 0.6667, 0.5301], ["C", 0.5, 0.1667, 0.5301], ["C", 0.6667, 0.5, 0.5301], ["C", 0.8333, 0.8333, 0.5301], ["C", 0.6667, 1.0, 0.5301], ["C", 0.8333, 0.3333, 0.5301], ["C", 0.0, 0.6667, 0.5301], ["C", 0.0, 0.1667, 0.5301], ["Si", 0.1667, 0.5, 0.4887], ["Si", 0.3333, 0.8333, 0.4887], ["Si", 0.1667, 1.0, 0.4887], ["Si", 0.3333, 0.3333, 0.4887], ["Si", 0.5, 0.6667, 0.4887], ["Si", 0.5, 0.1667, 0.4887], ["Si", 0.6667, 0.5, 0.4887], ["Si", 0.8333, 0.8333, 0.4887], ["Si", 0.6667, 1.0, 0.4887], ["Si", 0.8333, 0.3333, 0.4887], ["Si", 0.0, 0.6667, 0.4887], ["Si", 0.0, 0.1667, 0.4887], ["C", 0.1667, 0.6667, 0.4749], ["C", 0.3333, 0.0, 0.4749], ["C", 0.1667, 0.1667, 0.4749], ["C", 0.3333, 0.5, 0.4749], ["C", 0.5, 0.8333, 0.4749], ["C", 0.5, 0.3333, 0.4749], ["C", 0.6667, 0.6667, 0.4749], ["C", 0.8333, 0.0, 0.4749], ["C", 0.6667, 0.1667, 0.4749], ["C", 0.8333, 0.5, 0.4749], ["C", 0.0, 0.8333, 0.4749], ["C", 0.0, 0.3333, 0.4749], ["Si", 0.1667, 0.6667, 0.4337], ["Si", 0.3333, 0.0, 0.4337], ["Si", 0.1667, 0.1667, 0.4337], ["Si", 0.3333, 0.5, 0.4337], ["Si", 0.5, 0.8333, 0.4337], ["Si", 0.5, 0.3333, 0.4337], ["Si", 0.6667, 0.6667, 0.4337], ["Si", 0.8333, 0.0, 0.4337], ["Si", 0.6667, 0.1667, 0.4337], ["Si", 0.8333, 0.5, 0.4337], ["Si", 0.0, 0.8333, 0.4337], ["Si", 0.0, 0.3333, 0.4337], ["C", 1.0, 0.5, 0.4201], ["C", 0.1667, 0.8333, 0.4201], ["C", 0.0, 0.0, 0.4201], ["C", 0.1667, 0.3333, 0.4201], ["C", 0.3333, 0.6667, 0.4201], ["C", 0.3333, 0.1667, 0.4201], ["C", 0.5, 0.5, 0.4201], ["C", 0.6667, 0.8333, 0.4201], ["C", 0.5, 1.0, 0.4201], ["C", 0.6667, 0.3333, 0.4201], ["C", 0.8333, 0.6667, 0.4201], ["C", 0.8333, 0.1667, 0.4201], ["Si", 1.0, 0.5, 0.3787], ["Si", 0.1667, 0.8333, 0.3787], ["Si", 0.0, 0.0, 0.3787], ["Si", 0.1667, 0.3333, 0.3787], ["Si", 0.3333, 0.6667, 0.3787], ["Si", 0.3333, 0.1667, 0.3787], ["Si", 0.5, 0.5, 0.3787], ["Si", 0.6667, 0.8333, 0.3787], ["Si", 0.5, 1.0, 0.3787], ["Si", 0.6667, 0.3333, 0.3787], ["Si", 0.8333, 0.6667, 0.3787], ["Si", 0.8333, 0.1667, 0.3787], ["C", 0.1667, 0.6667, 0.3649], ["C", 0.3333, 0.0, 0.3649], ["C", 0.1667, 0.1667, 0.3649], ["C", 0.3333, 0.5, 0.3649], ["C", 0.5, 0.8333, 0.3649], ["C", 0.5, 0.3333, 0.3649], ["C", 0.6667, 0.6667, 0.3649], ["C", 0.8333, 0.0, 0.3649], ["C", 0.6667, 0.1667, 0.3649], ["C", 0.8333, 0.5, 0.3649], ["C", 0.0, 0.8333, 0.3649], ["C", 0.0, 0.3333, 0.3649], ["H", 0.1667, 0.6667, 0.3415], ["H", 0.3333, 0.0, 0.3415], ["H", 0.1667, 0.1667, 0.3415], ["H", 0.3333, 0.5, 0.3415], ["H", 0.5, 0.8333, 0.3415], ["H", 0.5, 0.3333, 0.3415], ["H", 0.6667, 0.6667, 0.3415], ["H", 0.8333, 0.0, 0.3415], ["H", 0.6667, 0.1667, 0.3415], ["H", 0.8333, 0.5, 0.3415], ["H", 0.0, 0.8333, 0.3415], ["H", 0.0, 0.3333, 0.3415], ["Si", 0.9999, 0.5038, 0.9994], ["Si", 0.1669, 0.8402, 0.9993], ["Si", 0.0035, 0.0053, 0.9987], ["Si", 0.1649, 0.3398, 0.0006], ["Si", 0.3315, 0.6735, 0.0017], ["Si", 0.3345, 0.1781, 1.0], ["Si", 0.4994, 0.5072, 0.0005], ["Si", 0.6654, 0.8363, 0.9999], ["Si", 0.4992, 0.0105, 0.0006], ["Si", 0.6659, 0.3386, 0.0002], ["Si", 0.8316, 0.669, 0.9985], ["Si", 0.8258, 0.1665, 0.9993], ["C", 0.1651, 0.6723, 0.0138], ["C", 0.3316, 0.0078, 0.0135], ["C", 0.1664, 0.1727, 0.0134], ["C", 0.3315, 0.5055, 0.0142], ["C", 0.5002, 0.8407, 0.0135], ["C", 0.5002, 0.3405, 0.014], ["C", 0.6667, 0.6712, 0.0135], ["C", 0.8339, 0.0019, 0.0128], ["C", 0.665, 0.1719, 0.0144], ["C", 0.8338, 0.5042, 0.013], ["C", 0.9992, 0.8371, 0.0124], ["C", 0.9963, 0.3349, 0.0131], ["Si", 0.1661, 0.6676, 0.0551], ["Si", 0.333, 0.0015, 0.0549], ["Si", 0.1665, 0.1675, 0.0549], ["Si", 0.3329, 0.5007, 0.0553], ["Si", 0.5003, 0.8349, 0.0551], ["Si", 0.5, 0.3344, 0.0551], ["Si", 0.667, 0.6675, 0.0548], ["Si", 0.8337, 0.0, 0.0545], ["Si", 0.6665, 0.1675, 0.0552], ["Si", 0.8336, 0.5008, 0.0546], ["Si", 0.9997, 0.8339, 0.0544], ["Si", 0.9991, 0.3334, 0.0547], ["C", 0.1667, 0.5, 0.0686], ["C", 0.3333, 0.8333, 0.0686], ["C", 0.1667, 1.0, 0.0686], ["C", 0.3333, 0.3333, 0.0686], ["C", 0.5, 0.6667, 0.0686], ["C", 0.5, 0.1667, 0.0686], ["C", 0.6667, 0.5, 0.0686], ["C", 0.8333, 0.8333, 0.0686], ["C", 0.6667, 1.0, 0.0686], ["C", 0.8333, 0.3333, 0.0686], ["C", 0.0, 0.6667, 0.0686], ["C", 0.0, 0.1667, 0.0686], ["Si", 0.1667, 0.5, 0.11], ["Si", 0.3333, 0.8333, 0.11], ["Si", 0.1667, 1.0, 0.11], ["Si", 0.3333, 0.3333, 0.11], ["Si", 0.5, 0.6667, 0.11], ["Si", 0.5, 0.1667, 0.11], ["Si", 0.6667, 0.5, 0.11], ["Si", 0.8333, 0.8333, 0.11], ["Si", 0.6667, 1.0, 0.11], ["Si", 0.8333, 0.3333, 0.11], ["Si", 0.0, 0.6667, 0.11], ["Si", 0.0, 0.1667, 0.11], ["C", 0.1667, 0.6667, 0.1238], ["C", 0.3333, 0.0, 0.1238], ["C", 0.1667, 0.1667, 0.1238], ["C", 0.3333, 0.5, 0.1238], ["C", 0.5, 0.8333, 0.1238], ["C", 0.5, 0.3333, 0.1238], ["C", 0.6667, 0.6667, 0.1238], ["C", 0.8333, 0.0, 0.1238], ["C", 0.6667, 0.1667, 0.1238], ["C", 0.8333, 0.5, 0.1238], ["C", 0.0, 0.8333, 0.1238], ["C", 0.0, 0.3333, 0.1238], ["Si", 0.1667, 0.6667, 0.165], ["Si", 0.3333, 0.0, 0.165], ["Si", 0.1667, 0.1667, 0.165], ["Si", 0.3333, 0.5, 0.165], ["Si", 0.5, 0.8333, 0.165], ["Si", 0.5, 0.3333, 0.165], ["Si", 0.6667, 0.6667, 0.165], ["Si", 0.8333, 0.0, 0.165], ["Si", 0.6667, 0.1667, 0.165], ["Si", 0.8333, 0.5, 0.165], ["Si", 0.0, 0.8333, 0.165], ["Si", 0.0, 0.3333, 0.165], ["C", 1.0, 0.5, 0.1787], ["C", 0.1667, 0.8333, 0.1787], ["C", 0.0, 0.0, 0.1787], ["C", 0.1667, 0.3333, 0.1787], ["C", 0.3333, 0.6667, 0.1787], ["C", 0.3333, 0.1667, 0.1787], ["C", 0.5, 0.5, 0.1787], ["C", 0.6667, 0.8333, 0.1787], ["C", 0.5, 1.0, 0.1787], ["C", 0.6667, 0.3333, 0.1787], ["C", 0.8333, 0.6667, 0.1787], ["C", 0.8333, 0.1667, 0.1787], ["Si", 1.0, 0.5, 0.22], ["Si", 0.1667, 0.8333, 0.22], ["Si", 0.0, 0.0, 0.22], ["Si", 0.1667, 0.3333, 0.22], ["Si", 0.3333, 0.6667, 0.22], ["Si", 0.3333, 0.1667, 0.22], ["Si", 0.5, 0.5, 0.22], ["Si", 0.6667, 0.8333, 0.22], ["Si", 0.5, 1.0, 0.22], ["Si", 0.6667, 0.3333, 0.22], ["Si", 0.8333, 0.6667, 0.22], ["Si", 0.8333, 0.1667, 0.22], ["C", 0.1667, 0.6667, 0.2338], ["C", 0.3333, 0.0, 0.2338], ["C", 0.1667, 0.1667, 0.2338], ["C", 0.3333, 0.5, 0.2338], ["C", 0.5, 0.8333, 0.2338], ["C", 0.5, 0.3333, 0.2338], ["C", 0.6667, 0.6667, 0.2338], ["C", 0.8333, 0.0, 0.2338], ["C", 0.6667, 0.1667, 0.2338], ["C", 0.8333, 0.5, 0.2338], ["C", 0.0, 0.8333, 0.2338], ["C", 0.0, 0.3333, 0.2338], ["H", 0.1667, 0.6667, 0.2572], ["H", 0.3333, 0.0, 0.2572], ["H", 0.1667, 0.1667, 0.2572], ["H", 0.3333, 0.5, 0.2572], ["H", 0.5, 0.8333, 0.2572], ["H", 0.5, 0.3333, 0.2572], ["H", 0.6667, 0.6667, 0.2572], ["H", 0.8333, 0.0, 0.2572], ["H", 0.6667, 0.1667, 0.2572], ["H", 0.8333, 0.5, 0.2572], ["H", 0.0, 0.8333, 0.2572], ["H", 0.0, 0.3333, 0.2572], ["N", 0.8319, 0.0174, 0.9105], ["N", 0.8164, 0.0796, 0.6905], ["Ga", 0.2607, 0.3948, 0.7175], ["O", 0.4492, 0.347, 0.7982], ["Ga", 0.679, 0.9918, 0.9369], ["Ga", 0.8699, 0.7818, 0.8197], ["Zr", 0.5151, 0.2104, 0.9339], ["N", 0.8103, 0.148, 0.9627], ["N", 0.808, 0.3341, 0.8554], ["N", 0.1791, 0.6986, 0.6809], ["Ga", 0.8264, 0.9624, 0.6596], ["Ga", 0.9916, 0.1397, 0.7114], ["N", 0.4921, 0.9993, 0.6386], ["Ga", 0.6557, 0.1599, 0.8694], ["Ga", 0.7235, 0.5059, 0.7169], ["O", 0.3244, 0.0227, 0.92], ["Ga", 0.9256, 0.3273, 0.7545], ["Zr", 0.9739, 0.1665, 0.9374], ["N", 0.008, 0.5256, 0.7506], ["Ga", 0.3352, 0.3583, 0.9404], ["O", 0.5043, 0.8374, 0.6896], ["Zr", 0.1705, 0.5149, 0.6598], ["Ga", 0.4918, 0.6862, 0.9412], ["N", 0.876, 0.5505, 0.8976], ["Ga", 0.7003, 0.552, 0.7728], ["Zr", 0.6094, 0.0626, 0.7089], ["O", 0.4547, 0.9321, 0.7422], ["N", 0.3653, 0.5948, 0.7948], ["O", 0.477, 0.355, 0.9129], ["Ga", 0.9464, 0.3331, 0.8296], ["Ga", 0.8434, 0.2491, 0.6691], ["O", 0.0254, 0.0217, 0.9622], ["O", 0.4624, 0.0776, 0.8627], ["O", 0.7397, 0.1582, 0.7448], ["O", 0.344, 0.5245, 0.6847], ["O", 0.1766, 0.8511, 0.9634], ["O", 0.3847, 0.3929, 0.7447], ["Ga", 0.7866, 0.5055, 0.8575], ["Ga", 0.8372, 0.66, 0.925], ["O", 0.331, 0.6801, 0.9652], ["O", 0.0064, 0.4967, 0.633], ["N", 0.3409, 0.184, 0.6372], ["Ga", 0.6676, 0.112, 0.7842], ["O", 0.8388, 0.1667, 0.634], ["Ga", 0.0969, 0.0603, 0.7669], ["O", 0.6019, 0.4978, 0.6846], ["O", 0.6771, 0.9505, 0.8016], ["O", 0.0111, 0.3887, 0.6877], ["N", 0.6524, 0.3891, 0.7504], ["O", 0.8361, 0.6601, 0.6349], ["O", 0.609, 0.7849, 0.7462], ["O", 0.6509, 0.8274, 0.9635], ["O", 0.1675, 0.1887, 0.9133], ["O", 0.6679, 0.8292, 0.6356], ["O", 0.1098, 0.5182, 0.8291], ["Ga", 0.7853, 0.824, 0.7278], ["Ga", 0.4429, 0.762, 0.7271], ["Ga", 0.1768, 0.1731, 0.6543], ["O", 0.6391, 0.9836, 0.8621], ["Zr", 0.5491, 0.6472, 0.6675], ["O", 0.2031, 0.7151, 0.9118], ["Ga", 0.1171, 0.7076, 0.8234], ["O", 0.6809, 0.2156, 0.9091], ["Ga", 0.7396, 0.4906, 0.659], ["O", 0.8245, 0.6645, 0.9634], ["O", 0.4884, 0.5158, 0.9648], ["O", 0.5821, 0.4239, 0.8561], ["N", 0.6951, 0.6711, 0.8005], ["O", 0.2871, 0.5927, 0.7357], ["Ga", 0.8375, 0.8696, 0.8917], ["N", 0.9779, 0.1802, 0.8453], ["O", 0.4923, 0.0236, 0.9646], ["Ga", 0.8704, 0.3728, 0.8984], ["O", 0.7549, 0.795, 0.6873], ["N", 0.3538, 0.5244, 0.9179], ["O", 0.8602, 0.2638, 0.7936], ["O", 0.1535, 0.2378, 0.7886], ["Ga", 0.3307, 0.4113, 0.7817], ["Zr", 0.4208, 0.8559, 0.8765], ["Ga", 0.2998, 0.5532, 0.8343], ["N", 0.5008, 0.1229, 0.7933], ["Ga", 0.784, 0.0036, 0.8375], ["O", 0.3463, 0.6759, 0.6344], ["N", 0.223, 0.7799, 0.7898], ["O", 0.3411, 0.2016, 0.9636], ["Ga", 0.4644, 0.2548, 0.7629], ["N", 0.994, 0.8442, 0.9069], ["O", 0.6612, 0.3361, 0.6338], ["Ga", 0.3556, 0.8391, 0.6606], ["O", 0.1733, 0.8342, 0.6338], ["N", 0.9402, 0.6755, 0.8399], ["O", 0.0868, 0.9079, 0.6979], ["Zr", 0.4512, 0.2196, 0.8321], ["O", 0.4348, 0.6828, 0.8614], ["N", 0.2749, 0.0776, 0.7524], ["Ga", 0.2512, 0.0713, 0.7105], ["N", 0.0307, 0.3525, 0.9069], ["Ga", 0.5784, 0.7464, 0.7881], ["Ga", 0.3357, 0.8702, 0.9405], ["Zr", 0.4846, 0.5182, 0.8843], ["O", 0.0682, 0.2931, 0.7376], ["O", 0.1691, 0.3467, 0.9638], ["O", 0.651, 0.3325, 0.9648], ["Zr", 0.1632, 0.5331, 0.933], ["O", 0.1672, 0.3371, 0.6347], ["O", 0.8204, 0.8641, 0.8512], ["O", 0.4129, 0.0709, 0.6935], ["O", 0.2178, 0.7901, 0.8588], ["Ga", 0.4844, 0.1587, 0.6556], ["N", 0.0008, 0.9991, 0.64], ["O", 0.8036, 0.6744, 0.7407], ["Zr", 0.024, 0.7708, 0.6671], ["O", 0.2811, 0.399, 0.859], ["N", 0.4945, 0.8615, 0.9195], ["O", 0.6801, 0.6775, 0.9037], ["Ga", 0.1966, 0.618, 0.7689], ["O", 0.0064, 0.9604, 0.8019], ["O", 0.0183, 0.5087, 0.9639], ["N", 0.1849, 0.2043, 0.6958], ["O", 0.5142, 0.5248, 0.633], ["O", 0.9423, 0.9963, 0.7406], ["N", 0.8781, 0.5651, 0.6896], ["Ga", 0.1401, 0.9963, 0.9303], ["Ga", 0.1012, 0.135, 0.8235], ["Ga", 0.1099, 0.2696, 0.88], ["O", 0.2498, 0.1292, 0.8407], ["Ga", 0.0571, 0.7329, 0.8842], ["O", 0.6765, 0.2431, 0.6832], ["Ga", 0.0363, 0.566, 0.7104], ["Ga", 0.3421, 0.957, 0.773]]}, "structure_after_r2scan": {"lattice_angstrom": [[9.228, 5.328, 0.0], [-9.228, 5.328, 0.0], [0.0, 0.0, 45.771]], "sites_fractional": [["Si", 0.0022, 0.4984, 0.5977], ["Si", 0.1698, 0.8339, 0.5984], ["Si", 0.9989, 0.9972, 0.6015], ["Si", 0.1661, 0.3299, 0.5982], ["Si", 0.3367, 0.667, 0.5976], ["Si", 0.3353, 0.167, 0.6003], ["Si", 0.5019, 0.5001, 0.5975], ["Si", 0.6672, 0.831, 0.5992], ["Si", 0.4983, 0.9963, 0.6011], ["Si", 0.6657, 0.3316, 0.5975], ["Si", 0.8346, 0.6642, 0.5986], ["Si", 0.8339, 0.1669, 0.5988], ["C", 0.1692, 0.6666, 0.5847], ["C", 0.3353, 0.0004, 0.5853], ["C", 0.166, 0.1633, 0.586], ["C", 0.3331, 0.4983, 0.585], ["C", 0.5023, 0.8331, 0.5856], ["C", 0.5004, 0.333, 0.5846], ["C", 0.6695, 0.6669, 0.5848], ["C", 0.8335, 0.9984, 0.5861], ["C", 0.6653, 0.1641, 0.5858], ["C", 0.8342, 0.4983, 0.585], ["C", 0.0004, 0.8322, 0.586], ["C", 0.0007, 0.3316, 0.5845], ["Si", 0.1673, 0.6668, 0.5436], ["Si", 0.3339, 0.0003, 0.5442], ["Si", 0.1662, 0.1653, 0.5444], ["Si", 0.333, 0.4995, 0.5436], ["Si", 0.5005, 0.8339, 0.544], ["Si", 0.4996, 0.3328, 0.5437], ["Si", 0.6676, 0.667, 0.5437], ["Si", 0.8335, 0.9995, 0.5444], ["Si", 0.6657, 0.1655, 0.5441], ["Si", 0.8333, 0.4997, 0.5436], ["Si", 1.0, 0.8336, 0.5443], ["Si", 0.0, 0.3327, 0.5436], ["C", 0.1667, 0.5, 0.5301], ["C", 0.3333, 0.8333, 0.5301], ["C", 0.1667, 1.0, 0.5301], ["C", 0.3333, 0.3333, 0.5301], ["C", 0.5, 0.6667, 0.5301], ["C", 0.5, 0.1667, 0.5301], ["C", 0.6667, 0.5, 0.5301], ["C", 0.8333, 0.8333, 0.5301], ["C", 0.6667, 1.0, 0.5301], ["C", 0.8333, 0.3333, 0.5301], ["C", 0.0, 0.6667, 0.5301], ["C", 0.0, 0.1667, 0.5301], ["Si", 0.1667, 0.5, 0.4887], ["Si", 0.3333, 0.8333, 0.4887], ["Si", 0.1667, 1.0, 0.4887], ["Si", 0.3333, 0.3333, 0.4887], ["Si", 0.5, 0.6667, 0.4887], ["Si", 0.5, 0.1667, 0.4887], ["Si", 0.6667, 0.5, 0.4887], ["Si", 0.8333, 0.8333, 0.4887], ["Si", 0.6667, 1.0, 0.4887], ["Si", 0.8333, 0.3333, 0.4887], ["Si", 0.0, 0.6667, 0.4887], ["Si", 0.0, 0.1667, 0.4887], ["C", 0.1667, 0.6667, 0.4749], ["C", 0.3333, 0.0, 0.4749], ["C", 0.1667, 0.1667, 0.4749], ["C", 0.3333, 0.5, 0.4749], ["C", 0.5, 0.8333, 0.4749], ["C", 0.5, 0.3333, 0.4749], ["C", 0.6667, 0.6667, 0.4749], ["C", 0.8333, 0.0, 0.4749], ["C", 0.6667, 0.1667, 0.4749], ["C", 0.8333, 0.5, 0.4749], ["C", 0.0, 0.8333, 0.4749], ["C", 0.0, 0.3333, 0.4749], ["Si", 0.1667, 0.6667, 0.4337], ["Si", 0.3333, 0.0, 0.4337], ["Si", 0.1667, 0.1667, 0.4337], ["Si", 0.3333, 0.5, 0.4337], ["Si", 0.5, 0.8333, 0.4337], ["Si", 0.5, 0.3333, 0.4337], ["Si", 0.6667, 0.6667, 0.4337], ["Si", 0.8333, 0.0, 0.4337], ["Si", 0.6667, 0.1667, 0.4337], ["Si", 0.8333, 0.5, 0.4337], ["Si", 0.0, 0.8333, 0.4337], ["Si", 0.0, 0.3333, 0.4337], ["C", 1.0, 0.5, 0.4201], ["C", 0.1667, 0.8333, 0.4201], ["C", 0.0, 0.0, 0.4201], ["C", 0.1667, 0.3333, 0.4201], ["C", 0.3333, 0.6667, 0.4201], ["C", 0.3333, 0.1667, 0.4201], ["C", 0.5, 0.5, 0.4201], ["C", 0.6667, 0.8333, 0.4201], ["C", 0.5, 1.0, 0.4201], ["C", 0.6667, 0.3333, 0.4201], ["C", 0.8333, 0.6667, 0.4201], ["C", 0.8333, 0.1667, 0.4201], ["Si", 1.0, 0.5, 0.3787], ["Si", 0.1667, 0.8333, 0.3787], ["Si", 0.0, 0.0, 0.3787], ["Si", 0.1667, 0.3333, 0.3787], ["Si", 0.3333, 0.6667, 0.3787], ["Si", 0.3333, 0.1667, 0.3787], ["Si", 0.5, 0.5, 0.3787], ["Si", 0.6667, 0.8333, 0.3787], ["Si", 0.5, 1.0, 0.3787], ["Si", 0.6667, 0.3333, 0.3787], ["Si", 0.8333, 0.6667, 0.3787], ["Si", 0.8333, 0.1667, 0.3787], ["C", 0.1667, 0.6667, 0.3649], ["C", 0.3333, 0.0, 0.3649], ["C", 0.1667, 0.1667, 0.3649], ["C", 0.3333, 0.5, 0.3649], ["C", 0.5, 0.8333, 0.3649], ["C", 0.5, 0.3333, 0.3649], ["C", 0.6667, 0.6667, 0.3649], ["C", 0.8333, 0.0, 0.3649], ["C", 0.6667, 0.1667, 0.3649], ["C", 0.8333, 0.5, 0.3649], ["C", 0.0, 0.8333, 0.3649], ["C", 0.0, 0.3333, 0.3649], ["H", 0.1667, 0.6667, 0.3415], ["H", 0.3333, 0.0, 0.3415], ["H", 0.1667, 0.1667, 0.3415], ["H", 0.3333, 0.5, 0.3415], ["H", 0.5, 0.8333, 0.3415], ["H", 0.5, 0.3333, 0.3415], ["H", 0.6667, 0.6667, 0.3415], ["H", 0.8333, 0.0, 0.3415], ["H", 0.6667, 0.1667, 0.3415], ["H", 0.8333, 0.5, 0.3415], ["H", 0.0, 0.8333, 0.3415], ["H", 0.0, 0.3333, 0.3415], ["Si", 0.9998, 0.4997, 0.9991], ["Si", 0.1663, 0.8356, 0.9993], ["Si", 0.0032, 0.0001, 0.9991], ["Si", 0.1648, 0.335, 0.0006], ["Si", 0.3312, 0.6687, 0.0016], ["Si", 0.3342, 0.1729, 0.0002], ["Si", 0.4991, 0.5025, 0.0007], ["Si", 0.6648, 0.8313, 0.9999], ["Si", 0.4987, 0.0053, 0.0008], ["Si", 0.6654, 0.3342, 0.0001], ["Si", 0.8312, 0.6648, 0.9986], ["Si", 0.8261, 0.162, 0.9989], ["C", 0.1649, 0.6684, 0.0136], ["C", 0.3312, 0.0033, 0.0136], ["C", 0.1662, 0.1687, 0.0135], ["C", 0.3313, 0.5015, 0.0142], ["C", 0.4996, 0.8363, 0.0135], ["C", 0.5001, 0.3365, 0.014], ["C", 0.6664, 0.6671, 0.0136], ["C", 0.8336, 0.9979, 0.0127], ["C", 0.6652, 0.1681, 0.0141], ["C", 0.8336, 0.5003, 0.0128], ["C", 0.9988, 0.8326, 0.0126], ["C", 0.9963, 0.3313, 0.0129], ["Si", 0.166, 0.6669, 0.0549], ["Si", 0.3328, 0.0007, 0.0549], ["Si", 0.1664, 0.1668, 0.0549], ["Si", 0.3327, 0.5, 0.0553], ["Si", 0.5001, 0.8341, 0.055], ["Si", 0.5001, 0.3338, 0.0551], ["Si", 0.667, 0.6667, 0.0548], ["Si", 0.8336, 0.9993, 0.0545], ["Si", 0.6666, 0.167, 0.055], ["Si", 0.8335, 0.4999, 0.0545], ["Si", 0.9996, 0.833, 0.0544], ["Si", 0.9989, 0.3326, 0.0546], ["C", 0.1667, 0.5, 0.0686], ["C", 0.3333, 0.8333, 0.0686], ["C", 0.1667, 1.0, 0.0686], ["C", 0.3333, 0.3333, 0.0686], ["C", 0.5, 0.6667, 0.0686], ["C", 0.5, 0.1667, 0.0686], ["C", 0.6667, 0.5, 0.0686], ["C", 0.8333, 0.8333, 0.0686], ["C", 0.6667, 1.0, 0.0686], ["C", 0.8333, 0.3333, 0.0686], ["C", 0.0, 0.6667, 0.0686], ["C", 0.0, 0.1667, 0.0686], ["Si", 0.1667, 0.5, 0.11], ["Si", 0.3333, 0.8333, 0.11], ["Si", 0.1667, 1.0, 0.11], ["Si", 0.3333, 0.3333, 0.11], ["Si", 0.5, 0.6667, 0.11], ["Si", 0.5, 0.1667, 0.11], ["Si", 0.6667, 0.5, 0.11], ["Si", 0.8333, 0.8333, 0.11], ["Si", 0.6667, 1.0, 0.11], ["Si", 0.8333, 0.3333, 0.11], ["Si", 0.0, 0.6667, 0.11], ["Si", 0.0, 0.1667, 0.11], ["C", 0.1667, 0.6667, 0.1238], ["C", 0.3333, 0.0, 0.1238], ["C", 0.1667, 0.1667, 0.1238], ["C", 0.3333, 0.5, 0.1238], ["C", 0.5, 0.8333, 0.1238], ["C", 0.5, 0.3333, 0.1238], ["C", 0.6667, 0.6667, 0.1238], ["C", 0.8333, 0.0, 0.1238], ["C", 0.6667, 0.1667, 0.1238], ["C", 0.8333, 0.5, 0.1238], ["C", 0.0, 0.8333, 0.1238], ["C", 0.0, 0.3333, 0.1238], ["Si", 0.1667, 0.6667, 0.165], ["Si", 0.3333, 0.0, 0.165], ["Si", 0.1667, 0.1667, 0.165], ["Si", 0.3333, 0.5, 0.165], ["Si", 0.5, 0.8333, 0.165], ["Si", 0.5, 0.3333, 0.165], ["Si", 0.6667, 0.6667, 0.165], ["Si", 0.8333, 0.0, 0.165], ["Si", 0.6667, 0.1667, 0.165], ["Si", 0.8333, 0.5, 0.165], ["Si", 0.0, 0.8333, 0.165], ["Si", 0.0, 0.3333, 0.165], ["C", 1.0, 0.5, 0.1787], ["C", 0.1667, 0.8333, 0.1787], ["C", 0.0, 0.0, 0.1787], ["C", 0.1667, 0.3333, 0.1787], ["C", 0.3333, 0.6667, 0.1787], ["C", 0.3333, 0.1667, 0.1787], ["C", 0.5, 0.5, 0.1787], ["C", 0.6667, 0.8333, 0.1787], ["C", 0.5, 1.0, 0.1787], ["C", 0.6667, 0.3333, 0.1787], ["C", 0.8333, 0.6667, 0.1787], ["C", 0.8333, 0.1667, 0.1787], ["Si", 1.0, 0.5, 0.22], ["Si", 0.1667, 0.8333, 0.22], ["Si", 0.0, 0.0, 0.22], ["Si", 0.1667, 0.3333, 0.22], ["Si", 0.3333, 0.6667, 0.22], ["Si", 0.3333, 0.1667, 0.22], ["Si", 0.5, 0.5, 0.22], ["Si", 0.6667, 0.8333, 0.22], ["Si", 0.5, 1.0, 0.22], ["Si", 0.6667, 0.3333, 0.22], ["Si", 0.8333, 0.6667, 0.22], ["Si", 0.8333, 0.1667, 0.22], ["C", 0.1667, 0.6667, 0.2338], ["C", 0.3333, 0.0, 0.2338], ["C", 0.1667, 0.1667, 0.2338], ["C", 0.3333, 0.5, 0.2338], ["C", 0.5, 0.8333, 0.2338], ["C", 0.5, 0.3333, 0.2338], ["C", 0.6667, 0.6667, 0.2338], ["C", 0.8333, 0.0, 0.2338], ["C", 0.6667, 0.1667, 0.2338], ["C", 0.8333, 0.5, 0.2338], ["C", 0.0, 0.8333, 0.2338], ["C", 0.0, 0.3333, 0.2338], ["H", 0.1667, 0.6667, 0.2572], ["H", 0.3333, 0.0, 0.2572], ["H", 0.1667, 0.1667, 0.2572], ["H", 0.3333, 0.5, 0.2572], ["H", 0.5, 0.8333, 0.2572], ["H", 0.5, 0.3333, 0.2572], ["H", 0.6667, 0.6667, 0.2572], ["H", 0.8333, 0.0, 0.2572], ["H", 0.6667, 0.1667, 0.2572], ["H", 0.8333, 0.5, 0.2572], ["H", 0.0, 0.8333, 0.2572], ["H", 0.0, 0.3333, 0.2572], ["N", 0.8321, 0.002, 0.9107], ["N", 0.8139, 0.0664, 0.6908], ["Ga", 0.2571, 0.3798, 0.7175], ["O", 0.443, 0.3247, 0.7985], ["Ga", 0.6801, 0.9813, 0.9366], ["Ga", 0.8659, 0.7592, 0.8201], ["Zr", 0.515, 0.1965, 0.9346], ["N", 0.8127, 0.1407, 0.962], ["N", 0.8073, 0.3132, 0.8564], ["N", 0.1805, 0.6872, 0.6817], ["Ga", 0.825, 0.9503, 0.6598], ["Ga", 0.9876, 0.1231, 0.712], ["N", 0.4915, 0.9923, 0.6389], ["Ga", 0.6533, 0.139, 0.87], ["Ga", 0.7196, 0.4861, 0.7164], ["O", 0.3252, 0.0098, 0.9201], ["Ga", 0.9183, 0.307, 0.7552], ["Zr", 0.9752, 0.1522, 0.9373], ["N", 0.0029, 0.5064, 0.7512], ["Ga", 0.3362, 0.3477, 0.9407], ["O", 0.504, 0.825, 0.6898], ["Zr", 0.1709, 0.5038, 0.6594], ["Ga", 0.4909, 0.6746, 0.9414], ["N", 0.876, 0.5323, 0.8981], ["Ga", 0.6966, 0.5327, 0.7723], ["Zr", 0.6048, 0.0473, 0.7088], ["O", 0.4488, 0.9137, 0.742], ["N", 0.3606, 0.5727, 0.7949], ["O", 0.4766, 0.3413, 0.9134], ["Ga", 0.9438, 0.3106, 0.8302], ["Ga", 0.8425, 0.2375, 0.6701], ["O", 0.0262, 0.0117, 0.9627], ["O", 0.461, 0.0574, 0.8624], ["O", 0.7329, 0.1383, 0.7454], ["O", 0.344, 0.5125, 0.685], ["O", 0.1759, 0.8441, 0.9632], ["O", 0.3796, 0.3746, 0.7449], ["Ga", 0.7843, 0.4836, 0.8581], ["Ga", 0.8376, 0.6431, 0.9253], ["O", 0.3298, 0.6724, 0.9649], ["O", 0.0102, 0.4969, 0.6332], ["N", 0.3402, 0.1772, 0.6376], ["Ga", 0.6619, 0.0892, 0.7846], ["O", 0.8384, 0.1651, 0.6342], ["Ga", 0.092, 0.039, 0.7669], ["O", 0.6014, 0.4856, 0.6844], ["O", 0.6727, 0.9287, 0.8022], ["O", 0.0134, 0.3776, 0.6878], ["N", 0.6472, 0.3692, 0.7502], ["O", 0.8369, 0.6548, 0.6353], ["O", 0.6025, 0.7641, 0.7465], ["O", 0.6494, 0.8189, 0.9636], ["O", 0.1678, 0.1739, 0.9137], ["O", 0.6664, 0.8213, 0.6358], ["O", 0.1072, 0.496, 0.8292], ["Ga", 0.7803, 0.8058, 0.7278], ["Ga", 0.4381, 0.745, 0.7268], ["Ga", 0.1751, 0.1637, 0.6544], ["O", 0.6369, 0.9627, 0.8625], ["Zr", 0.5484, 0.6361, 0.6675], ["O", 0.2053, 0.7021, 0.9116], ["Ga", 0.1141, 0.685, 0.8234], ["O", 0.6787, 0.197, 0.9096], ["Ga", 0.7407, 0.4833, 0.6586], ["O", 0.824, 0.6606, 0.9635], ["O", 0.4883, 0.5075, 0.9649], ["O", 0.5805, 0.4022, 0.8564], ["N", 0.6914, 0.6497, 0.8006], ["O", 0.2819, 0.5756, 0.7355], ["Ga", 0.8376, 0.8536, 0.8922], ["N", 0.9757, 0.1584, 0.8459], ["O", 0.4913, 0.0148, 0.9647], ["Ga", 0.87, 0.3536, 0.8988], ["O", 0.7525, 0.7823, 0.6875], ["N", 0.3538, 0.5122, 0.9178], ["O", 0.8535, 0.243, 0.7945], ["O", 0.1474, 0.2153, 0.789], ["Ga", 0.3246, 0.3883, 0.7819], ["Zr", 0.4172, 0.8351, 0.8767], ["Ga", 0.2984, 0.533, 0.8345], ["N", 0.4953, 0.1014, 0.7935], ["Ga", 0.7808, 0.9821, 0.838], ["O", 0.3441, 0.6688, 0.6345], ["N", 0.2194, 0.7587, 0.7898], ["O", 0.3407, 0.1916, 0.9637], ["Ga", 0.4603, 0.2344, 0.7632], ["N", 0.9938, 0.8274, 0.9072], ["O", 0.6594, 0.3286, 0.6339], ["Ga", 0.3542, 0.8297, 0.6604], ["O", 0.1733, 0.8281, 0.6341], ["N", 0.9375, 0.6537, 0.8404], ["O", 0.0838, 0.893, 0.6981], ["Zr", 0.4465, 0.1983, 0.8324], ["O", 0.4342, 0.6652, 0.8611], ["N", 0.2706, 0.0588, 0.7526], ["Ga", 0.2476, 0.0573, 0.7105], ["N", 0.0337, 0.3386, 0.9067], ["Ga", 0.5737, 0.7243, 0.7882], ["Ga", 0.336, 0.857, 0.9407], ["Zr", 0.4857, 0.5008, 0.8847], ["O", 0.0621, 0.2759, 0.7382], ["O", 0.1687, 0.3385, 0.9637], ["O", 0.6517, 0.3254, 0.9646], ["Zr", 0.1616, 0.5194, 0.9332], ["O", 0.1664, 0.3302, 0.6347], ["O", 0.8197, 0.8441, 0.8516], ["O", 0.4114, 0.0607, 0.6938], ["O", 0.2155, 0.7704, 0.8585], ["Ga", 0.4838, 0.1512, 0.6558], ["N", 0.9995, 0.9958, 0.6399], ["O", 0.7968, 0.6547, 0.7405], ["Zr", 0.0252, 0.7558, 0.6674], ["O", 0.2819, 0.3805, 0.8593], ["N", 0.4947, 0.8489, 0.9197], ["O", 0.6815, 0.6601, 0.9035], ["Ga", 0.1922, 0.5961, 0.7692], ["O", 0.004, 0.9367, 0.802], ["O", 0.0173, 0.5021, 0.9635], ["N", 0.1808, 0.1905, 0.6961], ["O", 0.5125, 0.5168, 0.6329], ["O", 0.9375, 0.9775, 0.7409], ["N", 0.8774, 0.5504, 0.6896], ["Ga", 0.1396, 0.9771, 0.9313], ["Ga", 0.0966, 0.1113, 0.8237], ["Ga", 0.1105, 0.2517, 0.8802], ["O", 0.2451, 0.1055, 0.8409], ["Ga", 0.0543, 0.7157, 0.8837], ["O", 0.6755, 0.2309, 0.6841], ["Ga", 0.0345, 0.5498, 0.7107], ["Ga", 0.3366, 0.9366, 0.7728]]}, "definitions": "The barrier for holes is the channel's valence edge less the insulator's, and that for electrons is the insulator's conduction edge less the channel's. By our own rule, the glass's valence edge passes over one filled level for every 20 anions, which in oxides usually puts it 0.2 to 0.7 eV under the highest, and with nitrogen can put it further. Its conduction edge passes over up to as many empty levels that are spread over fewer than ten atoms.", "run_times": ["r²SCAN and HSE06 on the channel's crystal (8 atoms): 8 s on 16 vCPUs (Intel Xeon).", "melt, quench and vibrations of the glass with PET-MAD, 6 runs (122 atoms): 2,583 to 2,715 s each on 4 vCPUs (AMD EPYC).", "r²SCAN relaxation of the glass in the DFT code, 6 runs (122 atoms): 161 to 732 s each on 16 vCPUs (AMD EPYC, Intel Xeon).", "levels of the glass in the DFT code, once with HSE06 and twice with dielectric-dependent PBE0, 6 runs (122 atoms): 351 to 738 s each on 16 vCPUs (AMD EPYC, Intel Xeon).", "melt and quench of the insulator on the channel with PET-MAD, 10 runs (298 atoms): 1,247 to 2,070 s each on 16 vCPUs (AMD EPYC, Intel Xeon).", "r²SCAN relaxation of the stack in the DFT code, 10 runs (394 atoms): 254 to 827 s each on 16 vCPUs (AMD EPYC, Intel Xeon)."]}